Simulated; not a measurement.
{"formula": "Ca2Fe2As2N", "space_group": "C2/m", "property": "magnetic ordering temperature, exchange couplings and magnons", "method": {"name": "r²SCAN linear response, with a classical Monte Carlo", "program": "The DFT code and UppASD 6.0.2", "known_error": "On insulators it came within a fifth of the measured ordering temperature for 10 of 16 in our first test, but within a quarter for only 3 of 11 in a second, where it gave 0.5 to 5 times the measured one."}, "notes": ["These values belong to the calculated collinear order, which may well not be the real one, and another order would have others.", "The spins are turned slightly, with all the electrons free to relax, and the energy is mapped on E = −Σ J e·e over pairs of unit vectors, so a positive J favours parallel spins.", "The response is on a k-mesh of 60 points, with 292 empty bands and a smearing of 0.05 eV.", "The model leaves out anisotropy, which can hold a collinear order against a small gain.", "The Curie–Weiss temperature is much rougher than an ordering temperature, and can have the wrong sign where couplings compete.", "A coupling's neighbours are the number of such pairs that an atom of its first site has, on average.", "With the same couplings, quantum spins S would have mean-field and Curie–Weiss temperatures (S + 1)/S times as large as these classical ones.", "For Cr, Mn, Fe and Ni, r²SCAN's couplings are about 1.1 to 1.7 times too strong (judging by Alaei et al., arXiv:2504.15764). Classical spins order too low, which partly hides that in the temperature.", "The remaining notes are on the crystal's structure and ground state.", "r²SCAN's large moments can open a gap in a chalcogenide or pnictide of Fe, Co or Ni that is really a metal, as FeSe is, though a real gap may also be over twice as wide.", "r²SCAN can choose the wrong magnetic order, or give one to a crystal that really has none."], "caution": "Some of these results are doubtful; see the notes after them.", "values": {"neel_temperature_K": 373, "mean_field_temperature_K": 1250, "curie_weiss_temperature_K": -1320, "model_keeps_the_order": false, "magnon_bandwidth_meV": null, "mean_spins_with_what_they_induce_μB": {"Fe": 3.33}, "chief_couplings": [{"pair": "Fe–Fe", "distance_Å": 2.84, "neighbours": 1, "spins": "opposed", "J_meV": -116.6}, {"pair": "Fe–Fe", "distance_Å": 2.84, "neighbours": 1, "spins": "parallel", "J_meV": 78.4}, {"pair": "Fe–Fe", "distance_Å": 3.69, "neighbours": 1, "spins": "opposed", "J_meV": -227.2}, {"pair": "Fe–Fe", "distance_Å": 3.8, "neighbours": 2, "spins": "opposed", "J_meV": -26.0}, {"pair": "Fe–Fe", "distance_Å": 5.3, "neighbours": 2, "spins": "parallel", "J_meV": 7.9}, {"pair": "Fe–Fe", "distance_Å": 6.08, "neighbours": 1, "spins": "opposed", "J_meV": -7.1}, {"pair": "Fe–Fe", "distance_Å": 6.08, "neighbours": 1, "spins": "parallel", "J_meV": 5.1}, {"pair": "Fe–Fe", "distance_Å": 6.42, "neighbours": 1, "spins": "opposed", "J_meV": -26.0}]}, "structure": {"cell": {"a": 11.124, "b": 3.803, "c": 6.901, "beta": 121.65}, "sites": [["Ca", "4i", 0.4493, 0, 0.7137], ["Fe", "4i", 0.1835, 0, 0.0662], ["As", "4i", 0.1803, 0, 0.7079], ["N", "2a", 0, 0, 0]], "relaxed_in": "r²SCAN", "starting_structure": "a calculated one from the Alexandria database"}, "ground_state": {"method": "r²SCAN", "program": "dft", "energy_above_hull_meV_per_atom": 0, "magnetic_order": "antiferromagnetic"}, "notes_on_the_results": {"notes": ["In this calculation it is an insulator, with a gap of 0.42 eV. That is judged on a k-mesh, between whose points so narrow a gap may close.", "All of one atom's couplings add up to: Fe +517 meV. In such a sum each counts as positive where it favours this order. The model fades them out between 7 and 14 Å, and each sum is of the faded ones, though the chief couplings are given whole. Pairs that the crystal's symmetry relates have different couplings in this order, which no Heisenberg model on a rigid lattice would give. One cause may be that the order strains the cell, so that the pairs' lengths differ from those listed by up to 0.04 Å. The couplings are therefore averaged for all but the magnons, and then add up to: Fe +320 meV. In the model, parallel spins lie 330 meV per spin above this order, with the structure held.", "Cooled in UppASD, the model ends in a spiral or canted state, 1.5 meV per spin below this order. That gain is 1.0% of the cooled state's energy. In that state the Fe–Fe pairs at 2.84 Å that are parallel in this order have a mean cosine of −0.16, and the Fe–Fe pairs at 2.84 Å that are opposed in this order have a mean cosine of −0.16.", "In a classical Monte Carlo (UppASD) the cooled state orders at 373 K, against 1250 K in mean field. That state isn't the collinear order that was calculated, but is nearly level with it and has no net moment either, so its temperatures are taken for the crystal's.", "The remaining notes are on the crystal's structure and ground state.", "In its magnetic order, a distortion shifts atoms by up to 0.04 Å, which is averaged out in the structure that is given."]}, "run_times": {"this_property": ["r²SCAN single point (28 atoms, 36 k-points, spin-polarised, light settings): 13 s on 16 vCPUs (AMD EPYC).", "r²SCAN single point with exchange couplings (28 atoms, 60 k-points, spin-polarised): 30 min on 16 vCPUs (AMD EPYC).", "UppASD, classical Heisenberg Monte Carlo temperature scan with the model's ground state and spin waves (8 spins and 748 couplings per cell, supercells of some thousands of spins): 76 s on 16 vCPUs (AMD EPYC).", "Together these used 8.3 vCPU-hours."]}}